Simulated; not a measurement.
{"material": "amorphous SiO₂/largely crystalline HfO₂ with an oxide layer of 75% Pb and 25% Ta", "family": "dipole layers between amorphous silica and largely crystalline hafnia", "design": {"dopant": "Pb", "codopant": "Ta", "share": 25}, "added_cations_1e14_per_cm2": {"Pb": 5.44, "Ta": 1.81}, "method": "Learned potentials made this structure. NEP89 quenched the two films, and PET-MAD relaxed them, and then, with every mass set to 25 u, melted the middle of the stack at 5000 K, held it at 3200 K for 4.5 ps, cooled it to 1400 K in 9 ps and then to 100 K, and relaxed it. r²SCAN at 500 eV (PAW, Γ point, dipole correction) then relaxed it for up to 12 steps, towards 0.12 eV/Å. Atoms tagged 0 stayed where the potentials put them, and those tagged 2 moved as one body. The undoped stacks' and crystalline oxides' values were calculated beforehand in the DFT code, with the same PAW files. A threshold shift is the vacuum step of a blank, which is the same stack with a layer of HfO₂, less this stack's.", "check_against_measurements": "This method missed its check: for six elements, differences between mean shifts were 0.32 V off, where 0.25 was allowed and predicting no change gives 0.44. That supports a large change's direction, and not its size. The other quantities are unchecked. No measured shift was compared for Pb.", "limits": "There is no silicon channel, gate metal or fixed charge, and the layer was put at the interface by hand. The potentials have no explicit long-range electrostatics. PET-MAD's energies favour large dipoles more than r²SCAN's do, so it probably exaggerates differences between layers. The slab's free faces can set its gap. The melt's height is fixed by an assumed volume for each oxide, which the added thickness mostly repeats.", "note": "This is one small glass. Its step scatters from glass to glass by 0.6 to 1.2 V, depending on the layer, so only the mean of many is a prediction. A state's shares are as the DFT code divides it among the atoms, and another division would give other shares.", "zero_of_the_shifts": "The blank only adds HfO₂ to HfO₂, which should shift nothing, yet its vacuum step lies 0.26 ± 0.05 V from that of the stack with no layer, for an unknown cause. So the zero of these shifts is unsure by about that much, and those from the blank were mostly more negative than the measured ones.", "threshold_shift_of_all_cells_V": {"mean": -0.718, "standard_error": 0.073, "cells": 128, "mean_from_the_stack_with_no_layer": -0.453}, "r2SCAN": {"vacuum_step_hafnia_less_silica_eV": -1.07, "slab_gap_eV": 3.649, "highest_filled_state_shares": {"O": 0.96, "Si": 0.0, "Hf": 0.04, "Ta": 0.0, "Pb": 0.0}, "lowest_empty_state_shares": {"O": 0.39, "Si": 0.01, "Hf": 0.04, "Ta": 0.05, "Pb": 0.5}, "threshold_shift_V": -0.312, "largest_force_left_eV_per_angstrom": 0.109, "dopants": {"Pb": {"effective_coordination_number": 3.28, "oxygen_bond_angstrom": 2.343, "share_of_its_oxygens_on_Si": 0.35, "share_of_its_oxygens_on_Hf": 0.59}, "Ta": {"effective_coordination_number": 4.69, "oxygen_bond_angstrom": 1.919, "share_of_its_oxygens_on_Si": 0.0, "share_of_its_oxygens_on_Hf": 0.89}}, "Si_O_Si_bridges": 46, "oxygens_on_one_Si": 5, "O_O_bonds": 0}, "structure_from_the_learned_potentials": {"cell_angstrom": [10.5, 10.5, 30.0], "elements": "O O O O O O O O Si O Si O O O Si O Si O O Si O Si O O Si Si Si O O O Si O O O Si O Si O O O Si O O O O O O O O Si Si Si Si O Si O O O O Si O O Si O Si O Si O O O Si Si Hf O O Hf Hf O O O O Hf O O O O O Hf O Hf O O O O Hf O O Hf O Hf O Hf O O O O O O Hf O O O O Hf Hf Hf O Hf O O Hf O O O Hf O Hf O O O Hf Hf O O Hf O Hf O O O Hf O Hf O Ta Pb O Pb Ta O Pb O O Pb O O Pb O O O O Pb O", "tags": "0010101011011011001010000001111001010101011010001010001011110011101010112121222212122121111211212112121222112222121121221121221221221121111212111111111111111111111", "positions_angstrom": [[5.346, 7.885, 5.609], [6.791, 5.822, 6.01], [7.63, 0.262, 10.892], [0.037, 2.566, 6.825], [6.338, 3.382, 11.981], [3.437, 4.273, 8.244], [8.518, 5.073, 12.224], [1.665, 0.792, 5.857], [3.558, 8.726, 11.262], [7.587, 2.396, 10.094], [1.586, 2.216, 6.619], [7.224, 5.029, 9.959], [10.43, 9.07, 10.685], [2.336, 8.826, 7.356], [8.14, 0.96, 9.501], [1.922, 3.553, 10.167], [7.77, 0.373, 6.458], [4.191, 5.452, 5.986], [7.31, 2.19, 15.36], [1.474, 7.513, 7.832], [6.266, 0.958, 12.76], [8.383, 5.905, 6.279], [7.542, 0.557, 8.054], [5.347, 9.317, 7.806], [9.937, 8.491, 6.069], [5.214, 8.133, 8.92], [2.143, 9.734, 5.994], [0.229, 3.792, 12.251], [6.922, 8.627, 12.69], [3.815, 8.342, 9.714], [0.276, 0.171, 10.512], [5.153, 6.782, 8.005], [8.458, 3.424, 8.145], [2.874, 1.905, 12.421], [2.932, 2.97, 9.059], [3.964, 10.262, 11.514], [5.375, 6.476, 6.408], [6.216, 6.066, 12.1], [8.534, 5.994, 7.904], [2.093, 8.279, 11.752], [9.028, 3.075, 6.647], [8.492, 2.308, 12.557], [9.844, 4.828, 9.93], [8.937, 9.77, 6.159], [0.239, 6.486, 11.701], [9.098, 7.178, 5.533], [3.725, 9.862, 5.553], [1.899, 6.135, 7.052], [9.777, 0.763, 9.385], [8.52, 4.809, 9.015], [6.079, 7.638, 11.732], [2.922, 4.879, 6.813], [5.168, 9.394, 6.177], [10.449, 7.977, 7.524], [6.782, 10.057, 13.517], [0.84, 8.941, 5.29], [6.295, 7.978, 10.144], [1.864, 0.382, 10.243], [5.696, 9.91, 14.715], [10.073, 2.296, 12.677], [6.382, 10.398, 5.744], [2.355, 1.893, 8.006], [0.859, 7.748, 10.843], [3.955, 2.024, 9.97], [7.213, 1.837, 11.636], [8.192, 1.866, 5.95], [3.137, 1.078, 11.044], [2.261, 3.598, 6.022], [1.417, 7.205, 9.429], [8.988, 4.465, 5.795], [9.959, 5.067, 11.512], [7.044, 4.785, 11.552], [3.962, 2.421, 24.285], [7.96, 9.461, 18.6], [2.673, 4.174, 24.655], [7.381, 7.573, 18.026], [1.297, 4.173, 23.185], [0.175, 9.423, 22.888], [7.954, 5.916, 22.694], [7.949, 9.418, 22.694], [9.563, 9.725, 16.326], [3.959, 9.421, 24.285], [5.559, 8.258, 17.503], [5.428, 5.922, 22.887], [5.113, 7.671, 24.706], [6.618, 4.195, 21.076], [2.701, 9.421, 22.702], [2.322, 7.498, 17.334], [6.511, 5.76, 18.786], [9.12, 1.042, 15.355], [5.813, 4.153, 16.604], [7.919, 7.67, 24.646], [6.86, 0.559, 21.008], [1.198, 4.242, 16.309], [1.296, 7.674, 23.186], [9.185, 1.207, 19.994], [2.668, 0.671, 24.656], [1.59, 9.497, 20.387], [1.54, 7.626, 21.101], [3.965, 5.921, 24.283], [9.091, 3.844, 20.443], [6.548, 4.173, 23.18], [9.036, 6.335, 18.845], [10.36, 7.674, 24.71], [5.115, 4.172, 24.707], [2.671, 7.674, 24.658], [0.557, 1.123, 16.408], [1.393, 4.13, 21.066], [9.208, 9.421, 24.277], [2.705, 5.925, 22.701], [0.177, 2.424, 22.889], [5.424, 9.423, 22.89], [0.553, 7.047, 16.549], [9.209, 2.422, 24.278], [1.838, 2.629, 17.186], [9.938, 0.228, 18.09], [5.111, 0.672, 24.709], [0.344, 2.505, 20.293], [7.918, 0.674, 24.642], [10.358, 0.672, 24.706], [10.496, 5.274, 17.604], [2.615, 8.946, 18.771], [7.92, 4.175, 24.655], [7.436, 7.706, 20.708], [6.541, 0.673, 23.177], [7.951, 2.43, 22.694], [8.247, 9.604, 20.56], [0.18, 5.924, 22.893], [10.362, 4.171, 24.708], [1.31, 0.813, 21.162], [1.294, 0.673, 23.184], [9.209, 5.92, 24.28], [8.694, 1.614, 17.324], [10.238, 9.354, 19.758], [6.543, 7.673, 23.176], [7.742, 7.32, 16.136], [2.318, 5.805, 20.564], [8.297, 10.271, 14.049], [1.152, 1.154, 18.79], [2.703, 2.419, 22.703], [7.901, 5.651, 20.415], [5.425, 2.423, 22.889], [7.554, 2.457, 20.523], [3.795, 6.131, 17.075], [7.424, 3.197, 17.008], [9.495, 7.938, 14.969], [6.726, 2.754, 18.721], [1.993, 0.195, 14.764], [4.709, 4.899, 18.131], [1.529, 6.161, 18.764], [5.352, 7.692, 15.297], [0.111, 1.022, 11.871], [4.539, 7.861, 12.192], [2.647, 4.085, 12.099], [10.432, 2.05, 14.207], [0.522, 3.553, 18.604], [5.108, 2.325, 14.416], [3.554, 3.436, 18.117], [8.766, 4.426, 16.848], [3.219, 1.622, 15.89], [4.093, 5.535, 19.843], [4.399, 10.168, 17.561], [3.106, 8.898, 16.09]]}, "structure_after_r2SCAN": {"cell_angstrom": [10.5, 10.5, 30.0], "elements": "O O O O O O O O Si O Si O O O Si O Si O O Si O Si O O Si Si Si O O O Si O O O Si O Si O O O Si O O O O O O O O Si Si Si Si O Si O O O O Si O O Si O Si O Si O O O Si Si Hf O O Hf Hf O O O O Hf O O O O O Hf O Hf O O O O Hf O O Hf O Hf O Hf O O O O O O Hf O O O O Hf Hf Hf O Hf O O Hf O O O Hf O Hf O O O Hf Hf O O Hf O Hf O O O Hf O Hf O Ta Pb O Pb Ta O Pb O O Pb O O Pb O O O O Pb O", "tags": "0010101011011011001010000001111001010101011010001010001011110011101010112121222212122121111211212112121222112222121121221121221221221121111212111111111111111111111", "positions_angstrom": [[5.346, 7.885, 5.609], [6.791, 5.822, 6.01], [7.644, 0.27, 10.924], [0.037, 2.566, 6.825], [6.385, 3.41, 12.025], [3.437, 4.273, 8.244], [8.557, 5.102, 12.221], [1.665, 0.792, 5.857], [3.593, 8.747, 11.273], [7.533, 2.388, 10.092], [1.586, 2.216, 6.619], [7.235, 5.033, 9.971], [10.452, 9.078, 10.694], [2.336, 8.826, 7.356], [8.123, 0.96, 9.518], [1.924, 3.55, 10.167], [7.77, 0.373, 6.458], [4.191, 5.452, 5.986], [7.553, 2.12, 15.525], [1.474, 7.513, 7.832], [6.397, 0.981, 12.868], [8.383, 5.905, 6.279], [7.542, 0.557, 8.054], [5.347, 9.317, 7.806], [9.937, 8.491, 6.069], [5.214, 8.133, 8.92], [2.143, 9.734, 5.994], [0.276, 3.801, 12.264], [7.009, 8.662, 12.708], [3.826, 8.337, 9.728], [0.277, 0.188, 10.549], [5.153, 6.782, 8.005], [8.458, 3.424, 8.145], [2.89, 1.934, 12.418], [2.932, 2.97, 9.059], [3.981, 10.292, 11.503], [5.375, 6.476, 6.408], [6.262, 6.117, 12.108], [8.534, 5.994, 7.904], [2.129, 8.281, 11.749], [9.028, 3.075, 6.647], [8.569, 2.36, 12.526], [9.846, 4.812, 9.933], [8.937, 9.77, 6.159], [0.275, 6.486, 11.687], [9.098, 7.178, 5.533], [3.725, 9.862, 5.553], [1.899, 6.135, 7.052], [9.766, 0.794, 9.434], [8.52, 4.809, 9.015], [6.13, 7.694, 11.75], [2.922, 4.879, 6.813], [5.168, 9.394, 6.177], [10.449, 7.977, 7.524], [6.953, 10.071, 13.585], [0.84, 8.941, 5.29], [6.307, 8.011, 10.145], [1.859, 0.409, 10.253], [5.917, 9.906, 14.825], [10.139, 2.302, 12.72], [6.382, 10.398, 5.744], [2.355, 1.893, 8.006], [0.886, 7.759, 10.846], [3.96, 2.035, 9.966], [7.261, 1.862, 11.668], [8.192, 1.866, 5.95], [3.136, 1.102, 11.047], [2.261, 3.598, 6.022], [1.429, 7.215, 9.426], [8.988, 4.465, 5.795], [9.998, 5.061, 11.514], [7.073, 4.818, 11.574], [4.331, 2.346, 24.441], [8.304, 9.41, 18.754], [3.042, 4.099, 24.811], [7.679, 7.534, 18.19], [1.666, 4.098, 23.341], [0.544, 9.348, 23.044], [8.323, 5.841, 22.85], [8.318, 9.343, 22.85], [9.825, 9.683, 16.434], [4.328, 9.346, 24.441], [5.872, 8.273, 17.661], [5.797, 5.847, 23.043], [5.482, 7.596, 24.862], [6.963, 4.125, 21.23], [3.07, 9.346, 22.858], [2.615, 7.455, 17.48], [6.81, 5.72, 18.933], [9.36, 0.982, 15.453], [6.112, 4.103, 16.758], [8.288, 7.595, 24.802], [7.211, 0.49, 21.172], [1.486, 4.192, 16.427], [1.665, 7.599, 23.343], [9.514, 1.147, 20.127], [3.037, 0.596, 24.812], [1.913, 9.422, 20.553], [1.871, 7.555, 21.259], [4.334, 5.846, 24.439], [9.434, 3.774, 20.608], [6.917, 4.098, 23.336], [9.348, 6.278, 18.991], [10.728, 7.599, 24.866], [5.484, 4.097, 24.863], [3.04, 7.599, 24.814], [0.855, 1.075, 16.457], [1.742, 4.054, 21.215], [9.576, 9.346, 24.434], [3.074, 5.85, 22.857], [0.546, 2.349, 23.045], [5.792, 9.348, 23.046], [0.85, 7.013, 16.692], [9.578, 2.347, 24.434], [2.12, 2.579, 17.303], [10.239, 0.177, 18.204], [5.48, 0.598, 24.865], [0.674, 2.451, 20.427], [8.286, 0.599, 24.798], [10.727, 0.597, 24.862], [10.809, 5.223, 17.741], [2.914, 8.901, 18.917], [8.289, 4.1, 24.811], [7.776, 7.648, 20.856], [6.91, 0.598, 23.333], [8.32, 2.355, 22.85], [8.597, 9.545, 20.711], [0.549, 5.849, 23.05], [10.731, 4.096, 24.864], [1.638, 0.746, 21.298], [1.663, 0.598, 23.341], [9.578, 5.845, 24.436], [9.019, 1.573, 17.443], [10.575, 9.309, 19.903], [6.912, 7.598, 23.332], [8.045, 7.284, 16.309], [2.635, 5.736, 20.715], [8.478, 10.266, 14.111], [1.44, 1.133, 18.877], [3.072, 2.344, 22.859], [8.224, 5.584, 20.556], [5.794, 2.348, 23.045], [7.892, 2.388, 20.684], [4.112, 6.107, 17.218], [7.732, 3.15, 17.161], [9.776, 7.884, 15.112], [7.074, 2.705, 18.881], [2.325, 0.131, 14.888], [5.005, 4.859, 18.274], [1.846, 6.118, 18.91], [5.643, 7.71, 15.45], [0.139, 0.988, 11.942], [4.595, 7.927, 12.222], [2.718, 4.097, 12.082], [10.514, 2.087, 14.255], [0.848, 3.53, 18.75], [5.373, 2.38, 14.596], [3.834, 3.411, 18.224], [9.07, 4.382, 16.999], [3.537, 1.566, 16.035], [4.404, 5.481, 19.995], [4.661, 10.164, 17.734], [3.394, 8.876, 16.244]]}, "run_times": ["melt and quench of 2 cells with the learned potential PET-MAD, 64 runs (163 atoms): 2,686 to 6,185 s each on 4 vCPUs (AMD EPYC).", "r²SCAN relaxation, 128 runs (163 atoms): 104 to 767 s each on 16 vCPUs (AMD EPYC, Intel Xeon).", "HSE06 single point, 4 runs (163 atoms): 394 to 766 s each on 16 vCPUs (AMD EPYC, Intel Xeon)."]}